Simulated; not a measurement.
{"material": "amorphous Zr₆₉Mg₃₁ oxynitride with 23% N", "family": "amorphous high-κ oxides", "design": {"base": "Zr", "second": "Mg", "second_percent": 31, "third": null, "third_percent": 0, "fourth": null, "fourth_percent": 0, "nitrogen": 23}, "nominal_atomic_percent": {"Mg": 12.32, "N": 13.86, "O": 46.39, "Zr": 27.43}, "method": "One cell of this glass, which learned potentials quenched from the melt and DFT then relaxed. One cell's values scatter about the glass's. Springs kept the hot anions from pairing. So fast a quench leaves more disorder than a real glass has, and the composition may really crystallise or unmix. VASP then calculated the cells in r²SCAN+rVV10 at one k-point, without spin. A cell counts as relaxed if no force is over 0.15 eV/Å. A learned potential proposes how the ions follow a strain or a field, and directions in which it slides are pinned. That can leave one cell's modulus a fifth too high. The moduli are Voigt's averages, an upper bound. Neighbours are counted within 1.32 times the cation's usual distance to its three nearest anions, and their means are over the cations. The mean bond length averages each kind of bond's median. The formation energy is from the elements' crystals and molecules, whose runs had their own cutoff and k-meshes, with no correction. The electrons' responses are plain r²SCAN's. The spectrum is of independent electrons on a finer mesh, with the empty bands raised by HSE06's shift. Tauc's line is fitted where α is 30,000 to 200,000 per cm, and no gap is given where it ends well below the cells' lowest transitions. The index is at 633 nm, from ε∞ in a finite field, with that spectrum's dispersion.", "check_against_measurements": {"summary": "Against measurements on dense films and bulk glasses of oxides and oxynitrides, this method's mean error, and its root-mean-square error in a change, were: density 1% low and 5% (45 cases); Young's modulus 18% low and 21% (29 cases); index 1% high and 3% (34 cases); dielectric constant κ 3% low and 37% (76 cases); Tauc gap 13% low and 23% (31 cases, and 1 with no value). Over amorphous materials of all sorts, they were 1% high and 2% for 50 bond lengths, and 1% high and 13% for 53 coordination numbers. No formation energy or thermal conductivity was compared.", "properties": {"density": {"bar": "met", "least_change_taken_as_resolved": "12%"}, "Young's modulus": {"bar": "missed, with an error in a change of 21% (23% among films), against a bar of 11% and 64% for predicting no change", "least_change_taken_as_resolved": "26%"}, "refractive index": {"bar": "missed, with an error in a change of 4.1% among films, against a bar of 3.5% and 19% for predicting no change", "least_change_taken_as_resolved": "7%"}, "dielectric constant κ": {"bar": "missed, with an error in a change of 37% (45% among films), against a bar of 15% and 90% for predicting no change", "least_change_taken_as_resolved": "57%"}, "Tauc gap": {"bar": "missed, with an error in a change of 23%, against a bar of 9% and 39% for predicting no change", "least_change_taken_as_resolved": "26%"}, "mean bond length": {"bar": "missed, with an error in a change of 2.7% among films, against a bar of 2% and 22% for predicting no change", "least_change_taken_as_resolved": "4%"}, "mean coordination number": {"bar": "missed, with an error in a change of 13% (15% among films), against a bar of 10% and 69% for predicting no change", "least_change_taken_as_resolved": "17%"}}}, "known_limit": "In the comparison with measurements, five of nine films with much La or Zr had a calculated κ of 1.6 to 1.8 times the measured one, though two of LaLuO₃ had a third too little. So a rise in κ that comes from adding either may not be real.", "atoms_in_the_cell": {"Mg": 13, "N": 14, "O": 46, "Zr": 27}, "density_g_per_cm3": 4.861, "youngs_modulus_gpa": 126.284, "mean_coordination": 5.625, "mean_bond_length_angstrom": 2.121, "formation_energy_ev_per_atom": -2.965, "static_dielectric_constant": 19.724, "refractive_index": 2.223, "tauc_gap_ev": 3.888, "bulk_modulus_gpa": 103.009, "shear_modulus_gpa": 48.733, "electronic_dielectric_constant": 4.7, "hse06_gap_between_levels_at_gamma_ev": 3.859, "failures": [], "structure_from_the_learned_potential": {"cubic_cell_side_angstrom": 10.84, "positions_angstrom": {"Mg": [[1.194, 6.686, 8.929], [3.785, 8.788, 6.479], [9.178, 9.454, 9.978], [3.164, 10.064, 8.938], [7.436, 1.588, 10.005], [10.337, 4.937, 3.461], [10.179, 1.608, 9.154], [9.894, 5.292, 10.586], [1.496, 10.346, 1.61], [8.984, 9.111, 5.375], [9.304, 6.6, 7.912], [8.162, 1.227, 6.854], [2.39, 3.267, 2.099]], "N": [[5.382, 9.222, 2.344], [5.916, 4.939, 6.455], [10.645, 3.382, 10.525], [7.384, 0.264, 2.228], [5.615, 5.555, 9.153], [2.951, 3.166, 10.789], [3.343, 4.187, 6.397], [10.03, 10.62, 4.263], [2.285, 9.768, 3.487], [0.851, 2.537, 8.009], [8.599, 5.01, 6.776], [1.643, 1.254, 4.903], [2.052, 10.252, 6.973], [6.667, 5.939, 1.235]], "O": [[1.107, 6.105, 10.822], [6.315, 3.95, 3.848], [6.313, 6.714, 3.785], [7.382, 10.302, 5.861], [10.03, 10.603, 8.385], [0.463, 4.26, 5.189], [2.42, 10.606, 10.721], [9.588, 2.121, 5.828], [2.819, 6.914, 6.228], [6.496, 2.41, 6.676], [5.521, 1.304, 3.842], [2.335, 8.27, 9.039], [8.355, 5.668, 9.435], [10.355, 7.86, 9.075], [8.11, 7.769, 6.612], [3.95, 5.646, 0.985], [2.966, 5.574, 9.122], [10.746, 8.591, 6.178], [5.819, 2.784, 9.282], [9.709, 6.114, 1.578], [5.553, 0.535, 10.681], [4.532, 9.665, 4.796], [5.399, 7.632, 6.902], [8.634, 2.633, 8.381], [5.32, 3.322, 1.463], [3.46, 1.247, 8.756], [8.787, 5.99, 4.062], [7.476, 8.61, 9.287], [0.167, 5.238, 8.265], [10.803, 8.99, 1.454], [9.184, 0.567, 10.78], [7.82, 2.757, 0.709], [5.128, 8.209, 10.534], [0.455, 3.332, 2.594], [10.812, 0.81, 2.071], [8.135, 8.636, 0.938], [3.525, 3.932, 3.674], [8.867, 2.725, 3.107], [3.758, 6.456, 3.722], [8.133, 8.823, 3.602], [4.161, 1.469, 6.083], [1.046, 6.252, 3.392], [4.808, 9.984, 7.808], [3.037, 1.313, 2.148], [2.633, 8.022, 1.397], [7.103, 0.315, 8.36]], "Zr": [[10.248, 3.787, 6.875], [0.693, 7.121, 1.654], [6.83, 6.768, 10.219], [0.49, 9.252, 7.945], [3.765, 8.372, 3.19], [7.948, 6.982, 2.47], [6.692, 9.128, 7.511], [6.913, 2.393, 2.5], [2.239, 1.513, 6.932], [7.352, 6.157, 5.536], [5.194, 5.279, 2.704], [0.973, 10.004, 5.006], [6.454, 10.21, 3.903], [4.763, 4.187, 10.55], [6.354, 9.736, 0.719], [9.278, 10.18, 2.295], [9.792, 2.372, 1.17], [5.03, 3.349, 5.413], [7.168, 4.178, 8.039], [2.36, 5.306, 4.913], [3.485, 0.657, 4.037], [1.453, 3.865, 9.467], [3.426, 7.161, 10.581], [4.276, 5.831, 7.382], [10.611, 1.898, 4.108], [3.657, 1.262, 0.173], [5.335, 1.207, 7.916]]}}, "structure_relaxed_by_dft": {"cubic_cell_side_angstrom": 10.823, "positions_angstrom": {"Mg": [[1.183, 6.679, 8.904], [3.753, 8.78, 6.488], [9.156, 9.436, 9.943], [3.133, 10.072, 8.907], [7.471, 1.601, 9.986], [10.273, 4.885, 3.446], [10.192, 1.593, 9.153], [9.889, 5.284, 10.531], [1.507, 10.3, 1.619], [8.966, 9.09, 5.354], [9.278, 6.591, 7.869], [8.16, 1.204, 6.862], [2.416, 3.252, 2.091]], "N": [[5.307, 9.35, 2.336], [5.883, 4.917, 6.454], [10.653, 3.371, 10.501], [7.39, 0.306, 2.214], [5.593, 5.543, 9.145], [2.961, 3.169, 10.785], [3.309, 4.125, 6.408], [10.016, 10.607, 4.259], [2.301, 9.736, 3.5], [0.851, 2.538, 8.01], [8.563, 4.983, 6.743], [1.663, 1.237, 4.888], [2.048, 10.253, 6.972], [6.64, 5.927, 1.217]], "O": [[1.106, 6.081, 10.794], [6.335, 4.003, 3.873], [6.261, 6.773, 3.751], [7.373, 10.288, 5.86], [10.0, 10.593, 8.367], [0.429, 4.171, 5.168], [2.384, 10.599, 10.696], [9.572, 2.08, 5.828], [2.783, 6.883, 6.195], [6.496, 2.408, 6.697], [5.552, 1.354, 3.881], [2.328, 8.265, 9.028], [8.332, 5.645, 9.396], [10.331, 7.84, 9.058], [8.065, 7.735, 6.56], [3.926, 5.637, 0.988], [2.948, 5.579, 9.098], [10.72, 8.568, 6.169], [5.847, 2.787, 9.296], [9.677, 6.099, 1.54], [5.541, 0.538, 10.608], [4.56, 9.623, 4.818], [5.338, 7.616, 6.938], [8.642, 2.627, 8.375], [5.312, 3.319, 1.505], [3.452, 1.268, 8.747], [8.746, 5.971, 4.019], [7.493, 8.571, 9.231], [0.139, 5.238, 8.239], [10.788, 8.948, 1.48], [9.187, 0.558, 10.777], [7.834, 2.772, 0.711], [5.128, 8.206, 10.539], [0.494, 3.328, 2.573], [10.817, 0.812, 2.077], [8.107, 8.64, 0.918], [3.526, 3.881, 3.691], [8.891, 2.812, 3.111], [3.715, 6.401, 3.706], [8.123, 8.834, 3.575], [4.179, 1.438, 6.076], [0.999, 6.203, 3.41], [4.794, 9.976, 7.812], [3.044, 1.3, 2.143], [2.632, 8.009, 1.421], [7.113, 0.302, 8.366]], "Zr": [[10.201, 3.742, 6.885], [0.695, 7.074, 1.662], [6.821, 6.763, 10.179], [0.487, 9.243, 7.932], [3.798, 8.348, 3.221], [7.934, 6.984, 2.44], [6.669, 9.106, 7.49], [6.932, 2.44, 2.509], [2.255, 1.559, 6.906], [7.318, 6.104, 5.492], [5.173, 5.278, 2.703], [0.968, 9.99, 5.002], [6.463, 10.237, 3.899], [4.788, 4.178, 10.56], [6.335, 9.758, 0.714], [9.284, 10.175, 2.272], [9.813, 2.385, 1.171], [5.024, 3.309, 5.401], [7.14, 4.165, 8.031], [2.327, 5.258, 4.895], [3.503, 0.649, 4.015], [1.478, 3.875, 9.452], [3.413, 7.172, 10.573], [4.241, 5.819, 7.366], [10.616, 1.916, 4.108], [3.647, 1.254, 0.161], [5.341, 1.195, 7.935]]}}, "run_times": ["melt and quench on the learned potential PET-MAD-S 1.6 (with VASP's single points, to correct its pressure), 6 runs (100 to 103 atoms): 3,252 to 9,842 s each on 4 vCPUs (AMD EPYC, Intel Xeon).", "r²SCAN+rVV10 relaxation in VASP, 6 runs (100 to 103 atoms): 458 to 1,100 s each on 16 vCPUs (AMD EPYC, Intel Xeon).", "r²SCAN response to a field in VASP, 4 runs (100 to 103 atoms): 1,815 to 2,516 s each on 16 vCPUs (AMD EPYC).", "r²SCAN+rVV10 force constants in VASP, 4 runs (100 to 103 atoms): 573 to 975 s each on 16 vCPUs (AMD EPYC, Intel Xeon).", "r²SCAN+rVV10 elastic constants in VASP, 6 runs (100 to 103 atoms): 645 to 1,206 s each on 16 vCPUs (AMD EPYC).", "HSE06 levels in VASP, 4 runs (100 to 103 atoms): 230 to 279 s each on 16 vCPUs (AMD EPYC, Intel Xeon).", "r²SCAN optical spectrum in VASP, 4 runs (100 to 103 atoms): 525 to 1,053 s each on 16 vCPUs (AMD EPYC, Intel Xeon)."]}